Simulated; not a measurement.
{"formula": "TaMoZn4", "space_group": "F-43m", "property": "optical response and colour of a metal", "method": {"name": "r²SCAN", "program": "dft", "known_error": "In our tests on 21 metals, its reflectance near 633 nm missed the measured one by 4 percentage points in the median, but by 19 to 28 in copper, TiN and AuAl₂, and in an earlier test by 38 in VN."}, "notes": ["The spectrum is that of independent particles, without local fields or spin–orbit coupling. The free electrons' damping isn't calculated, but taken as 0.1 eV. The transitions between bands are smeared by 0.1 eV, and their lifetimes, which would smooth peaks and dips, are left out.", "A reflectance is a flat surface's at normal incidence, and the colour is that of its mirror reflection in daylight. They and ε are means over polarisations. The film is free-standing and has that mean ε, and the sunlight is AM1.5G. The sphere is far smaller than the wavelength, and a value for a range is a mean over photon energy. The dip is the lowest clear local minimum from 390 to 750 nm, and its place is only rough.", "The lowest plasmon is taken as the first energy at which ε₁ rises through zero with an ε₂ under 2, or under 5 if that zero is sharp. The strongest peak of energy loss can lie far higher. Over 8 eV ε₁ often grazes zero, so the plasmon can be many eV wide, and another zero could have counted. Its energy hasn't been tested against measurement."], "structure": {"cell": {"a": 6.963}, "sites": [["Ta", "4a", 0, 0, 0], ["Mo", "4c", 0.25, 0.25, 0.25], ["Zn", "16e", 0.6246, 0.6246, 0.6246]], "relaxed_in": "r²SCAN", "starting_structure": "a calculated one from the Alexandria database"}, "values": {"unscreened_plasma_energy_of_free_electrons_eV": 3.46, "lowest_plasmon_eV": 17.08, "interband_onset_eV": null, "reflectance_percent": {"450 nm": 53, "550 nm": 53, "633 nm": 50, "650 nm": 50}, "permittivity_at_633_nm": {"ε1": 8.5, "ε2": 21}, "dip_in_reflectance": {"wavelength_nm": 630, "reflectance_percent": 50}, "interband_ε2": {"0.5 eV": 33, "0.75 eV": 30, "1 eV": 24, "1.25 eV": 34, "1.5 eV": 24, "2 eV": 21, "3 eV": 22, "5 eV": 7.8}, "colour_CIELAB": {"L*": 77, "a*": -1, "b*": -1, "C*": 1}, "sunlight_absorbed_by_an_opaque_piece_percent": 46, "daylight_through_a_10_nm_film_percent": 19, "absorption_of_a_small_sphere_in_water_um2_per_um3": {"400 to 700 nm": 10, "700 to 1350 nm": 4.2}, "mean_interband_ε2_from_800_to_2500_nm": 29}, "ground_state": {"method": "r²SCAN", "program": "dft", "energy_above_hull_meV_per_atom": 0, "magnetic_order": "none"}, "notes_on_the_results": {"notes": ["The mean ε₁ first rises through zero at 0.56 eV, but with an ε₂ of 38 that is too damped to count as a plasmon. The lowest zero that is sharp, or has little loss, is the plasmon at 17.08 eV.", "Up to 8 eV, the mean ε₂ of the transitions between bands has local peaks of 40 at 0.4 eV, 35 at 1.3 eV and 14 at 6.8 eV. It is already over 1 at 0.3 eV, the lowest energy that is looked at, so no onset is given. A clear window, in which it stays under 1 just above the plasmon, is looked for only where the plasmon lies under 5 eV.", "The absorption of a small sphere of it in water has no strong, clear peak between 0.5 and 5 eV, but rises to 60 μm² per μm³ by 5 eV. The sphere's plasmon needs ε₁ near −3.5 and a small ε₂."]}, "run_times": {"this_property": ["r²SCAN single point with independent-particle optics (6 atoms, 9×9×9 k-mesh, 75 bands, k·p interpolation between the k-points): 38 s on 4 vCPUs (AMD EPYC)."]}}